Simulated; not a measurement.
{"formula": "HgZnS2", "space_group": "Cm", "property": "point defect", "of": {"defect": "Li on Zn's site", "site": ["Zn", "2a", 0.7483, 0, 0.2392]}, "method": {"name": "r²SCAN supercell at one k-point, searched from several starting structures in PBEsol, corrected for its size, and set against HSE06's band edges", "program": "VASP 6.6.1, with our DFT code for the band edges and the permittivity, and pydefect 0.10.1 for the correction", "known_error": "Twenty-four acceptors' levels were 0.26 eV from measured ones on average, and mostly too deep; formation energies were 0.5 eV off for Schottky and Frenkel pairs, nearly all in halides, and a like calculation of neutral oxygen vacancies was 0.8 eV off."}, "notes": ["Charges from +1 to −1 were calculated, in a supercell of 48 atoms whose images lie 10.6 Å apart. There, at one mean-value k-point, away from Γ, VASP relaxed eleven defect structures with PBEsol, and then, with r²SCAN, the best at each charge that the defect held. A relaxation stops, often at its first step in the second functional, once it is predicted to gain under 4 meV more in the first or 8 meV in the second, and that gain is counted. One that runs out of steps may have up to 50 meV left. The size correction (after Kumagai and Oba) uses a static permittivity of 12.5 to 16.0 by axis. Of two sites it is on the one that is lowest at a charge of −1, by 0.00 eV in PBEsol. Its other charges were started only there, and on another site its levels may differ."], "caution": "Some of these results are doubtful; see the notes after them.", "structure": {"cell": {"a": 13.21, "b": 3.96, "c": 6.98, "beta": 99.4}, "sites": [["Hg", "2a", 0, 0, 0], ["Hg", "2a", 0.2428, 0, 0.7271], ["Zn", "2a", 0.4916, 0, 0.4785], ["Zn", "2a", 0.7483, 0, 0.2392], ["S", "2a", 0.1968, 0, 0.0686], ["S", "2a", 0.4386, 0, 0.7799], ["S", "2a", 0.6703, 0, 0.5165], ["S", "2a", 0.9279, 0, 0.317]], "relaxed_in": "r²SCAN", "starting_structure": "a calculated one from the Alexandria database"}, "values": {"host_band_gap_eV": 1.52, "stable_charges": [1, -1], "further_charges_may_be_stable": true, "transition_levels": [{"charges": "+1/-1", "above_valence_band_eV": 0.12, "below_conduction_band_eV": 1.4}], "formation_energy_with_fermi_level_at_valence_band_top_eV": {"+1": 0.75, "-1": 0.99}, "formation_energy_with_fermi_level_in_mid_gap_eV": 0.23, "growth_for_these_energies": {"favours_the_defect": "most", "chemical_potentials_from_elements_at_0_K_eV": {"Li": -2.27, "Zn": -1.96}, "in_equilibrium_with": ["the phases into which the crystal would decompose, in its place", "elemental S", "solid ZnS from the Materials Project", "solid Li₂S from the Materials Project"]}}, "ground_state": {"method": "r²SCAN", "program": "our DFT code", "energy_above_hull_meV_per_atom": 29, "magnetic_order": "none"}, "notes_on_the_results": {"notes": ["Aligned by the mean electrostatic potential, HSE06's valence-band top lies 0.38 eV below r²SCAN's, and its conduction-band bottom 0.24 eV above r²SCAN's, whose gap is 0.90 eV with the supercell's settings. These values leave out spin–orbit coupling, which hardly changes the ground state's gap. Unless it is said below, a deep level stays put while those edges move, so its depth changes by that edge's shift.", "The level (+1/−1) takes more than one electron at once, but there the charge 0 lies 0.09 eV higher by a hydrogen-like estimate, so near that a negative U isn't shown.", "At a charge of −1, it has 4 S at 2.39 Å, where Zn had 4 S at 2.35 Å. At a charge of +1, it has 4 S at 2.28 to 2.40 Å, where Zn had 4 S at 2.35 Å, and lies 0.5 Å off the site, and 2 S atoms have moved 0.8 to 0.9 Å off their sites, and two S have formed a bond of 2.11 Å.", "These energies put the crystal 29 meV per atom above its competing phases of other formulas, which is within the functional's error, so it is taken as level with them, which narrows the chemical potentials' range or fixes them.", "With the Fermi level less than 0.53 eV below the conduction-band bottom its energy is below zero, so it would form until it had pushed the Fermi level back.", "The level (+1/−1) lies inside r²SCAN's own valence band, and would leave the gap if it moved with that edge to HSE06's. This Li has no valence electron left to give once the defect's charge is −1, so at +1 the further holes are on the host's atoms. Only the nearest neighbours are listed, so longer bonds may be left out.", "The remaining notes are on the crystal's structure and ground state.", "Without spin–orbit coupling, a narrow gap in r²SCAN of a compound of Sb, Te, Hg or Tl can be too wide as well as too narrow."]}, "run_times": {"this_property": ["Our DFT code, r²SCAN single point (8 atoms, 60 k-points): 12 s on 4 vCPUs (Intel Xeon).", "Our DFT code, HSE06 single point (8 atoms, 80 k-points): 56 s on 16 vCPUs (Intel Xeon).", "Our DFT code, r²SCAN single point with band energies (8 atoms, 135 k-points, bands at 4 k-points): 21 s on 4 vCPUs (Intel Xeon).", "Our DFT code, r²SCAN DFPT Γ-point phonons, permittivity and Born charges with their ground state (8 atoms, 128 k-points, further k-points of its own for the field's response): 67 s on 16 vCPUs (AMD EPYC).", "pydefect, finite-size charge corrections, 10 runs: 2 to 3 s each on 4 vCPUs, summing to 24 s.", "Its runs, timed or not, include those on the perfect crystal, and any on an element, but not those behind its hull of competing phases."]}}